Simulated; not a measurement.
{"step": "Ni(CH3CH(CH2)CH3)(tmeda)Cl* → Ni(tmeda)Cl* + CH3CH(CH2)CH3*", "abbreviations": {"CH3CH(CH2)CH3": "isobutyl, C4H9", "tmeda": "tetramethylethylenediamine, C6H16N2"}, "face": "NiAl(110)", "about": "Part of a network of reactions for the thermal atomic layer deposition of NiAl on itself. The slab was cut from the crystal at rev-vdW-DF2's lattice (a = 2.881 Å), and is 6.2 Å thick, with its lowest 50% of atoms held and Al and Ni outermost. In rev-vdW-DF2 it had the lowest surface energy of 8 endings of 5 low-index faces that aren't polar, each in its smallest cell, at chemical potentials midway between those of the film's equilibria with its two neighbouring solids. In rev-vdW-DF2's tests of this slab with Cl, CO and an adatom, a finer k-mesh than the energies' moved an energy of adsorption by up to 0.02 eV (1.2%), a wider cell (where the site was the same) by 0.01 eV (1.1%), and more held layers by 0.04 eV (2.9%), where the percentages are of those energies' mean size.", "method": "Plane-wave PAW DFT in our DFT code. rev-vdW-DF2 made the structures and vibrations, from starts that learned potentials proposed, and r²SCAN+rVV10, optB88-vdW and RPBE are single points on those structures. optB88-vdW is close kin to rev-vdW-DF2, so their agreement shows little, and RPBE has no dispersion, so it binds large fragments too weakly. A star marks what is adsorbed. Each fragment is alone in its cell on a clean face, where a film that grows is crowded and rough. Energies are electronic, with no zero-point energy unless they say so. The slab is Al56Ni56, with its lowest 56 atoms held, in a cell of 1.64 nm² by 25 Å, with a dipole correction. Its k-mesh is 2×2 shifted for structures and 3×3 for energies, which are extrapolated from a Gaussian smearing of 0.2 eV. Each energy had a search for lower electronic states. rev-vdW-DF2's also tested for a magnet, and the other methods have spin only where it found one. Wavenumbers are with the slab held still, so by the reduced mass the stretch of a bond to one of its atoms is too low, by up to about half where that atom is much the lighter. Reactants and products are each at their lowest found, and apart, from runs that aren't among those timed here. Atoms count as bonded within 1.22 times the sum of their covalent radii plus 0.1 Å, and hollows of different stacking aren't told apart.", "search": "The learned potential PET-MAD began 18 scans and 40 guesses with the bonds half made, and refined the lowest, which it also tried at 24 other places. Another learned potential climbed from 32 copies of the lowest tops. DFT tried 4 of the lowest paths, and a lower one may exist. Moves between sites and conformers are taken to be faster than the step. One calculator jumped between all these structures, which is the likely cause of any warning on its trajectory's energy.", "known_errors": ["Against 15 barriers of small molecules on Ru, Rh, Ir and NiAl, derived from measurements (three are those of functionals that match molecular beams, one of them RPBE), the mean absolute error was 0.41 eV (46% of the mean size) in rev-vdW-DF2, 0.50 (55%) in r²SCAN+rVV10, 0.35 (39%) in optB88-vdW and 0.16 (18%) in RPBE. On average rev-vdW-DF2 put the 7 from the gas 0.56 eV (77%) too low, the 5 splittings on the surface 0.29 eV (31%) too low and the 3 recombinations 0.28 eV (22%) too high. In rev-vdW-DF2, 29 differences between them of over 0.2 eV (0.87 on average) were 58% off, and 86% had the right sign. So rev-vdW-DF2 missed our pass mark (0.2 eV and 25%, with differences under 50% off and 85% right in sign). RPBE met it. Trends between faces are barely tested. No measured case had a halogen, a precursor or a large ligand, or was on Mo or a silicide.", "In all 26 whole reactions that were checked against tabulated enthalpies (of metal halides, carbonyls and RuO₄), all four methods put the way from the gaseous precursor to the film too far uphill, by a mean 1.6 to 1.9 eV a molecule (47% to 57% of the mean size). Their spread doesn't show this error, and how it's shared among the steps is unknown.", "A random 162 steps were searched again on PET-MAD alone, about three times as hard and from another seed. In rev-vdW-DF2 its top was over 0.1 eV lower (about 14% of a typical barrier) in 24, and that much higher in 11. Only 10 of the lower ones were converged saddles that lead to the products, and those were at most 0.5 eV lower.", "As a test of the program alone, VASP made r²SCAN+rVV10 single points on the same structures for 1099 steps of smaller fragments without spin. Its barriers differed from our DFT code's by a mean 0.004 eV (0.6% of their mean size), and by at most 0.03."], "outcome": "The top is a saddle that was converged on DFT's forces, with a negative curvature along its mode. DFT relaxations from its two sides gave the structures before and after it. Those could stop at 0.05 eV/Å, so either may be a shelf and no true minimum.", "top_above_the_reactants_eV": {"r²SCAN+rVV10": 0.92, "optB88-vdW": 1.19, "RPBE": 1.47}, "reaction_energy_eV": {"rev-vdW-DF2": -0.83, "r²SCAN+rVV10": -0.87, "optB88-vdW": -0.72, "RPBE": -0.38, "range": "0.49 eV, 70% of their mean size (0.15 eV without RPBE)", "signs": "agree"}, "rates": {"about": "By transition-state theory, at kT/h over the highest in free energy of the top and the two sides, with no tunnelling, diffusion or count of equivalent paths. Where two fragments meet, a constant is per site, and is to be multiplied by both coverages. The adsorbate's atoms vibrate harmonically on a rigid slab, with imaginary modes and those under 50 cm⁻¹ raised to that, which understates the entropy of what is loosely bound.", "°C": [200, 300, 400], "forward": {"rev-vdW-DF2_zero_point_change_to_the_top_eV": -0.09, "rev-vdW-DF2_prefactor_over_the_top_at_300_°C_per_s": "8.6e+12", "log10_rate_constant_per_s": {"rev-vdW-DF2": [2.1, 4.0, 5.4], "r²SCAN+rVV10": [4.0, 5.6, 6.8], "optB88-vdW": [1.2, 3.3, 4.8], "RPBE": [-1.8, 0.8, 2.7], "range": [5.8, 4.8, 4.1], "range_without_RPBE": [2.8, 2.3, 2.0]}}, "backward": {"rev-vdW-DF2_zero_point_change_to_the_top_eV": -0.02, "rev-vdW-DF2_prefactor_over_the_top_at_300_°C_per_s": "6.0e+12", "log10_rate_constant_per_s": {"rev-vdW-DF2": [-7.6, -4.0, -1.5], "r²SCAN+rVV10": [-6.0, -2.7, -0.4], "optB88-vdW": [-7.3, -3.7, -1.2], "RPBE": [-6.7, -3.3, -0.8], "range_without_RPBE": [1.6, 1.3]}}}, "in_rev-vdW-DF2": {"apart": {"Ni(CH3CH(CH2)CH3)(tmeda)Cl*": "Cl to 1 Al", "Ni(tmeda)Cl*": "Ni to 2 Al and 2 Ni; N to 1 Al; Cl to 1 Ni", "CH3CH(CH2)CH3*": "C to 1 Al and 1 Ni"}, "along_the_path": {"before": {"eV_against_the_top_on_the_structures_mesh": -0.89, "parting_Ni1–C2_Å": 1.93, "bonded": "Cl to 1 Ni"}, "top": {"eV_against_the_top_on_the_structures_mesh": 0.0, "parting_Ni1–C2_Å": 2.31, "bonded": "C to 1 Ni; Cl to 1 Ni"}, "after": {"eV_against_the_top_on_the_structures_mesh": -1.37, "parting_Ni1–C2_Å": 3.81, "bonded": "Ni to 2 Al and 2 Ni; C to 1 Al and 1 Ni; Cl to 1 Ni"}}, "at_the_top": {"bonds_to_the_slab_Å": {"C2–Ni(s)": [2.26], "Cl39–Ni(s)": [2.36]}, "own_bonds_Å": {"Ni1–C2": 2.31, "C2–C5": 1.52, "C5–C7": 1.53, "C5–C11": 1.53, "Ni1–N19": 2.08, "C15–N19": 1.48, "N19–C20": 1.48, "N19–C24": 1.49, "C24–C27": 1.51, "Ni1–N30": 2.12, "C27–N30": 1.48, "N30–C31": 1.48, "N30–C35": 1.48, "Ni1–Cl39": 2.24}, "bader_charge_e": -0.1, "bader_charges_e": {"Ni1": 0.56, "C2": -0.31, "C5": 0.09, "C7": 0.01, "C11": 0.01, "C15": 0.26, "N19": -0.93, "C20": 0.31, "C24": 0.3, "C27": 0.31, "N30": -0.93, "C31": 0.3, "C35": 0.28, "Cl39": -0.57}, "work_function_eV": {"clean": 4.87, "with_it": 3.15}, "d_band_centre_of_the_bonded_atoms_when_clean_eV": -1.54, "moment_of_the_cell_μB": 0.52, "largest_move_of_a_slab_atom_Å": 0.26, "wavenumbers_cm-1": "526i 29 43 46 52 58 75 90 103 106 117 131 140 166 172 188 201 205 220 229 235 239 249 271 274 289 292 316 364 367 378 397 435 437 447 466 480 558 588 685 762 785 788 884 917 920 935 943 947 983 990 998 1029 1049 1051 1077 1080 1104 1138 1143 1166 1171 1191 1212 1228 1247 1262 1267 1275 1293 1334 1344 1364 1368 1385 1388 1410 1414 1419 1419 1421 1425 1425 1432 1435 1443 1445 1445 1447 1454 1457 1460 2820 2877 2882 2887 2890 2896 2905 2910 2910 2916 2968 2971 2975 2976 2987 2992 2998 3001 3006 3009 3035 3039 3052 3057 3069", "structure_Å": "Ni1 0.00 0.00 3.16; C2 0.95 1.88 2.23; H3 1.84 1.25 2.18; H4 0.01 1.51 1.79; C5 0.93 2.94 3.32; H6 0.91 2.39 4.28; C7 2.21 3.79 3.34; H8 2.21 4.46 4.22; H9 2.28 4.41 2.43; H10 3.12 3.17 3.37; C11 -0.32 3.81 3.32; H12 -1.24 3.21 3.28; H13 -0.33 4.51 2.47; H14 -0.35 4.43 4.24; C15 2.44 -1.58 3.20; H16 2.89 -1.03 2.36; H17 1.75 -2.31 2.77; H18 3.25 -2.11 3.75; N19 1.74 -0.64 4.10; C20 2.73 0.37 4.55; H21 3.55 -0.14 5.10; H22 3.17 0.88 3.68; H23 2.25 1.10 5.21; C24 1.26 -1.36 5.31; H25 2.09 -1.93 5.76; H26 0.93 -0.61 6.04; C27 0.12 -2.29 4.94; H28 0.46 -3.06 4.24; H29 -0.26 -2.81 5.84; N30 -0.96 -1.52 4.28; C31 -1.79 -0.83 5.29; H32 -1.18 -0.12 5.87; H33 -2.24 -1.56 5.99; H34 -2.59 -0.27 4.78; C35 -1.82 -2.46 3.52; H36 -2.64 -1.90 3.04; H37 -1.22 -2.96 2.75; H38 -2.25 -3.23 4.20; Cl39 -1.98 0.59 2.30; Ni(s) 0.66 2.32 0.03; Ni(s) -1.83 0.55 -0.06"}}, "notes": ["Whatever has over nine atoms other than H is in a wider cell than the rest. Each energy is taken against its own cell's clean slab."], "run_times": ["a search for a fragment's poses with the learned potential PET-MAD (151 atoms): 1,267 s on 16 vCPUs (Intel Xeon).", "a search for a step's saddles with the learned potential PET-MAD (151 atoms): 3,811 s on 16 vCPUs (AMD EPYC).", "rev-vdW-DF2 search for a saddle and its ends in our DFT code, with the learned potential PET-MAD choosing the steps, 2 runs (151 atoms): 10,827 to 12,364 s each on 16 vCPUs (AMD EPYC, Intel Xeon).", "rev-vdW-DF2 relaxation of a slab in our DFT code (112 atoms): 39 s on 16 vCPUs (AMD EPYC).", "rev-vdW-DF2 single point on a slab in our DFT code, with a search for lower electronic states, 2 runs (112 atoms): 30 to 340 s each on 16 vCPUs (AMD EPYC).", "r²SCAN+rVV10 single point on a slab in our DFT code, with a search for lower electronic states (112 atoms): 181 s on 16 vCPUs (AMD EPYC).", "optB88-vdW single point on a slab in our DFT code, with a search for lower electronic states (112 atoms): 49 s on 16 vCPUs (AMD EPYC).", "RPBE single point on a slab in our DFT code, with a search for lower electronic states (112 atoms): 39 s on 16 vCPUs (AMD EPYC).", "searches for saddles and their ends with a learned potential, and not DFT (151 atoms): 19 s on one shared H100.", "rev-vdW-DF2 relaxation of a held top in our DFT code, with the learned potential PET-MAD choosing the steps (151 atoms): 297 s on 16 vCPUs (Intel Xeon).", "rev-vdW-DF2 single point on a slab in our DFT code, with a search for lower electronic states (151 atoms): 286 s on 32 vCPUs (Intel Xeon).", "r²SCAN+rVV10 single point on a slab in our DFT code, with a search for lower electronic states (151 atoms): 413 s on 32 vCPUs (Intel Xeon).", "optB88-vdW single point on a slab in our DFT code, with a search for lower electronic states (151 atoms): 241 s on 32 vCPUs (AMD EPYC).", "RPBE single point on a slab in our DFT code, with a search for lower electronic states (151 atoms): 154 s on 32 vCPUs (AMD EPYC).", "rev-vdW-DF2 force constants of an adsorbate by finite differences in our DFT code, 7 runs (151 atoms): 1,576 to 3,523 s each on 16 vCPUs (AMD EPYC, Intel Xeon)."]}